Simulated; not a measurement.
{"formula": "GdHPo", "space_group": "P-6m2", "property": "electric field gradients and quadrupole couplings", "method": {"name": "r²SCAN", "program": "dft", "known_error": "In our tests on 74 crystals, none a known magnet or with a U, 83 quadrupole couplings lay typically 10% from the measured ones, but small ones can be far off, and in four salts with nearly degenerate d orbitals Fe's Mössbauer splittings were mostly 1.6 to 3 times too large."}, "notes": ["The gradients are for atoms at rest. Vzz is the tensor's principal value of largest size. A coupling is the size of eQVzz/h, for the isotope's tabulated quadrupole moment Q (Stone, IAEA, INDC(NDS)-0833, 2021).", "Spin–orbit coupling is left out, which can move the gradients at and beside Gd and Po. In our tests it moved some heavy elements' by next to nothing, and Bi's in Bi₂Se₃ by over half.", "The gradient at Gd is less sure than the known error says: in our tests on three metals, Gd's was 0.4 to 1.6 times the measured one.", "We haven't compared a gradient at Po with measurement, so the known error doesn't cover it.", "The gradients are those of the magnetic state, whose order, uneven filling of the orbitals or slight distortion can give a site a gradient or an asymmetry that the structure's symmetry forbids. Where it makes a site's atoms differ, the largest is given. An NQR line leaves out the hyperfine field of that order, which would split it.", "Our tests had no ²H.", "The remaining notes are on the crystal's structure and ground state.", "Nearly all the compounds of Po from which the hull is built are copies of like elements' compounds, so a missing competing phase is likelier than usual.", "Without spin–orbit coupling, the gap in r²SCAN of a compound of Pb, Bi or Po can be far wider than the real one, as it is in PbTe and Bi₂Te₃.", "With spin–orbit coupling a gap in r²SCAN is usually too narrow, so it needn't be nearer the real one than the gap without.", "r²SCAN can choose the wrong magnetic order, or give one to a crystal that really has none."], "structure": {"cell": {"a": 4.104, "c": 4.398}, "sites": [["Gd", "1a", 0, 0, 0], ["H", "1c", "1/3", "2/3", 0], ["Po", "1f", "2/3", "1/3", 0.5]], "relaxed_in": "r²SCAN", "starting_structure": "a guess, made by putting other elements into another crystal's structure, with its cell estimated from like compounds, by learned potentials and a fit to DFT's volumes"}, "values": {"sites": {"Gd": {"Vzz_1e21_V_per_m2": 4.81, "asymmetry": 0.0, "Vzz_axis": "along c", "isotope": "155Gd", "quadrupole_coupling_size_MHz": 148, "highest_NQR_line_MHz": 73.8}, "H": {"Vzz_1e21_V_per_m2": -0.33, "asymmetry": 0.0, "isotope": "2H", "quadrupole_coupling_size_MHz": 0.023, "highest_NQR_line_MHz": 0.017}, "Po": {"Vzz_1e21_V_per_m2": 18.3, "asymmetry": 0.0}}}, "ground_state": {"method": "r²SCAN", "program": "dft", "energy_above_hull_meV_per_atom": 0, "magnetic_order": "antiferromagnetic"}, "run_times": {"this_property": ["r²SCAN single point with electric field gradients (6 atoms, 405 k-points, spin-polarised): 40 s on 4 vCPUs (Intel Xeon)."]}}